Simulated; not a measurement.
{"formula": "KTaO3", "space_group": "Pm-3m", "property": "the optical frequencies, with the atoms that move in each", "method": {"name": "lattice dynamics at Γ, starting from the crystal as relaxed in optB86b-vdW", "program": "VASP 6.6.1", "run_in": "optB86b-vdW", "as_run": ["VASP calculated the vibrations at Γ from displacements in optB86b-vdW, for the relaxed crystal."], "in_general": "The harmonic frequencies at the zone centre of the primitive cell are calculated in the ground state's own method and magnetic order, for a metal or an insulator. They leave out the longitudinal shift, anharmonicity and the rest of the zone, so they can't show that a crystal is stable. Against 15 or more crystals' measurements, r²SCAN's and HSE06's highest frequency was typically 2 or 3% off, more if soft. Our DFT code gives the force constants, or VASP the forces on displaced atoms, from which our own scripts take them. The scripts impose the crystal's symmetry and the acoustic sum rule, and find the modes."}, "notes": ["VASP calculated the vibrations at Γ from displacements in optB86b-vdW, for the relaxed crystal."], "values": {"lowest_optical_vibration_at_Γ_in_cm⁻¹": 66, "highest_vibration_at_Γ_without_the_longitudinal_shift_in_cm⁻¹": 528}, "structure": {"cell": {"a": 4.002}, "sites": [["K", "1a", 0, 0, 0], ["Ta", "1b", 0.5, 0.5, 0.5], ["O", "3c", 0, 0.5, 0.5]], "relaxed_in": "optB86b-vdW", "starting_structure": "a measured one from the Crystallography Open Database"}, "notes_on_the_results": {"notes": ["Optical vibrations at Γ in cm⁻¹, each with the element that has the largest share of its kinetic energy: 66 (×3, 68% O), 186 (×3, 81% K), 261 (×3, 100% O), 528 (×3, 100% O). In a polar crystal these are the transverse frequencies.", "Each element's frequency in cm⁻¹, if one of its atoms moved in every primitive cell, all in step, with the other atoms held, as a root mean square over sites and directions: K 168, Ta 55 and O 344. The root mean square of all the frequencies at Γ, with the three acoustic ones as zero, is 278 cm⁻¹."]}, "run_times": {"this_calculation": ["VASP, optB86b-vdW forces in one displaced cell for Γ phonons, 4 runs (5 atoms, 256 k-points): 40 to 58 s each on 16 vCPUs (AMD EPYC), summing to 3.2 min."]}}